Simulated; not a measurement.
{"formula": "CsLaCuO3", "space_group": "C2/m", "property": "magnetic ground state among collinear orders", "method": {"name": "r²SCAN+U (U = 3 eV on Cu)", "program": "dft", "known_error": "It can choose the wrong order, or give one to a crystal that really has none, and on three antiferromagnets of divalent Cu in our tests, r²SCAN with a U made the strongest coupling 1.3 to 1.9 times the measured one. Its competing phases and elements may have used any of our builds. Put on one zero, their energies agreed within 0.13 meV per atom in nine of ten, but about one magnetic run in fifty ended in another state."}, "notes": ["The moments are spins alone, and a site's is that within a sphere whose radius is about 0.4 of its atom's shortest bond.", "A label such as O2 counts that element's sites, in the structure's order.", "In our tests on ten oxides and oxychlorides of divalent Cu, the gap in r²SCAN with a U missed measured ones by 0.4 eV on average, and was from 1.0 too narrow to 0.4 too wide."], "caution": "Some of these results are doubtful; see the notes after them.", "values": {"magnetic_order": "antiferromagnetic", "kind_of_order_is_decided_in_this_method": true, "net_moment_μB_per_formula_unit": 0.0, "site_moments_μB": {"Cu": [0.53, -0.53], "O2": [0.06, -0.06], "O3": [0.08, -0.08]}, "list_of_orders": [{"order": "the ground state's order (spins opposed in all of the Cu–Cu pairs at 3.22 Å, all at 3.99 Å and none at 4.88 Å)", "energy_meV_per_magnetic_atom": -173}, {"order": "spins opposed in all of the Cu–Cu pairs at 3.22 Å, all at 3.99 Å and all at 4.88 Å", "energy_meV_per_magnetic_atom": -173}, {"order": "spins opposed in none of the Cu–Cu pairs at 3.22 Å, all at 3.99 Å and all at 4.88 Å", "energy_meV_per_magnetic_atom": -172}, {"order": "spins opposed in none of the Cu–Cu pairs at 3.22 Å, all at 3.99 Å and none at 4.88 Å", "energy_meV_per_magnetic_atom": -172}, {"order": "parallel spins (0.3 μB on Cu)", "energy_meV_per_magnetic_atom": 0}]}, "structure": {"cell": {"a": 13.425, "b": 3.978, "c": 8.085, "beta": 104.41}, "sites": [["Cs", "4i", 0.1414, 0, 0.0635], ["La", "4i", 0.1493, 0, 0.576], ["Cu", "4i", 0.4891, 0, 0.6945], ["O", "4i", 0.0103, 0, 0.3172], ["O", "4i", 0.3376, 0, 0.6208], ["O", "4i", 0.3625, 0, 0.2481]], "relaxed_in": "r²SCAN+U (U = 3 eV on Cu)", "starting_structure": "a calculated one from the Alexandria database"}, "ground_state": {"method": "r²SCAN+U", "program": "dft", "energy_above_hull_meV_per_atom": 10}, "notes_on_the_results": {"notes": ["By their coarse meshes of k-points, the list's energies can be several meV off.", "Spins are opposed in all of the Cu–Cu pairs at 3.23 Å and in all at 3.98 Å. The spins form (1 1 −1) layers 1.4 to 2.1 Å apart, two up and two down. The pairs that O bridges at over 140° are Cu–O–Cu at 3.98 Å (174°), all opposed.", "This is the lowest state found from 14 collinear starts. The list's distances and energies, per Cu, are from rougher runs with fewer k-points, on the structure relaxed from parallel spins. With the two compared states relaxed and with the full k-points, this state lies 168 meV per Cu below parallel spins. The list leaves out further states, from −1.0 up. In the list, the state at 0 is a metal.", "The electrons with a U may settle in several states, and this is the lowest that a search found in this cell. A run that starts from free atoms' orbitals, with high parallel spins, ends instead in a metal. That lies 4 meV per atom above the lowest state that a search of the orbitals finds, with both on a starting guess that a learned potential had relaxed and DFT hadn't."]}}